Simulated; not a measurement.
{"fragment": "CH3C(CH)CHC(CH)CH3", "formula": "C7H9", "face": "Ru(10-15)", "about": "Part of a network of reactions for the thermal atomic layer deposition of Ru on itself. The slab was cut from the crystal at rev-vdW-DF2's lattice (a = 2.711, c = 4.276 Å), and is 7.2 Å thick, with its lowest 50% of atoms held. It has narrow (0001) terraces, between steps of both close-packed sorts. In rev-vdW-DF2's tests of this slab with Cl, CO and an adatom, a finer k-mesh than the energies' moved an energy of adsorption by up to 0.01 eV (0.6%), a wider cell (where the site was the same) by 0.01 eV (0.6%), and more held layers by 0.13 eV (7.0%), where the percentages are of those energies' mean size.", "method": "Plane-wave PAW DFT. rev-vdW-DF2 made the structures and vibrations, from starts that learned potentials proposed, and r²SCAN+rVV10, optB88-vdW and RPBE are single points on those structures. optB88-vdW is close kin to rev-vdW-DF2, so their agreement shows little, and RPBE has no dispersion, so it binds large fragments too weakly. A star marks what is adsorbed. Each fragment is alone in its cell on a clean face, where a film that grows is crowded and rough. Energies are electronic, with no zero-point energy unless they say so. The slab is Ru80, with its lowest 40 atoms held, in a cell of 1.35 nm² by 25 Å, with a dipole correction. Its k-mesh is 2×2 shifted for structures and 3×3 for energies, which are extrapolated from a Gaussian smearing of 0.2 eV. Each energy had a search for lower electronic states. rev-vdW-DF2's also tested for a magnet, and the other methods have spin only where it found one. Free molecules and solids were relaxed in rev-vdW-DF2 too, in cells and meshes of their own, and each method has one cutoff for them and the slab. Atoms count as bonded within 1.22 times the sum of their covalent radii plus 0.1 Å, and hollows of different stacking aren't told apart. Wavenumbers are with the slab held still, so by the reduced mass the stretch of a bond to one of its atoms is too low, by up to about half where that atom is much the lighter.", "search": "The learned potential PET-MAD relaxed 112 starts, which were made by docking it at random sites. It then tried 96 changes to the lowest. Another learned potential relaxed 144 more starts. DFT relaxed 5 of the proposed structures.", "known_errors": ["Against 9 binding energies of H, O and small molecules on Ru, Rh and Ir, derived from measurements, the mean absolute error was 0.33 eV (29% of the mean size) in rev-vdW-DF2, 0.49 (43%) in r²SCAN+rVV10, 0.33 (29%) in optB88-vdW and 0.29 (25%) in RPBE. In rev-vdW-DF2, all of them were too strong. RPBE's error is mostly that of NH₃ and two alkanes, which it binds too weakly or not at all. In rev-vdW-DF2, 7 differences between them of over 0.2 eV (0.61 on average) were 25% off, and 100% had the right sign. So rev-vdW-DF2 missed our pass mark (0.2 eV and 25%, with differences under 50% off and 85% right in sign). Trends between faces are barely tested. No measured case had a halogen, a precursor or a large ligand, or was on Mo or a compound.", "A random 75 early fragments were searched again, about three times as hard and from another seed. In rev-vdW-DF2 that found a state over 0.1 eV lower (3% of a mean formation energy) in 6 of them, by at most 0.8 eV. The larger ones among them had had about 50 to 65 starts on PET-MAD, where later ones have 112."], "first_starts_that_became_something_else_on_PET-MAD": {"cyclo[C(CH3)CCHC(CH3)CH]* + H*": 1, "CH3C(C)CHC(CH)CH3* + H*": 1, "CH3C(C)CHC(CH2)CH3*": 1, "cyclo[C(CH3)CHC(CH3)CHCH]*": 1}, "formation_energy_eV": {"reaction": "7 CH4(g) → CH3C(CH)CHC(CH)CH3* + 9.5 H2(g)", "rev-vdW-DF2": 4.44, "r²SCAN+rVV10": 4.96, "optB88-vdW": 4.56, "RPBE": 7.06, "range": "2.62 eV, 50% of their mean size (0.52 eV without RPBE)", "signs": "agree"}, "in_rev-vdW-DF2": {"bonded": "C to 2 Ru; C to 1 Ru (×3); C to 3 Ru", "bonds_to_the_slab_Å": {"C1–Ru(s)": [2.05, 2.25], "C3–Ru(s)": [2.21], "C8–Ru(s)": [2.26], "C10–Ru(s)": [2.33], "C11–Ru(s)": [2.04, 2.19, 2.39]}, "own_bonds_Å": {"C1–C3": 1.42, "C3–C4": 1.51, "C3–C8": 1.44, "C8–C10": 1.47, "C10–C11": 1.42, "C10–C13": 1.51}, "bader_charge_e": -0.72, "bader_charges_e": {"C1": -0.3, "C3": -0.07, "C4": 0.03, "C8": -0.12, "C10": -0.05, "C11": -0.36, "C13": 0.01}, "work_function_eV": {"clean": 4.87, "with_it": 4.34}, "d_band_centre_of_the_bonded_atoms_when_clean_eV": -1.43, "largest_move_of_a_slab_atom_Å": 0.07, "wavenumbers_cm-1": "77 117 129 161 179 213 234 259 284 322 366 400 438 489 564 585 642 744 803 846 877 893 964 982 995 1011 1063 1080 1187 1239 1317 1326 1345 1354 1408 1409 1419 1428 1434 2639 2823 2926 2928 2963 2982 3009 3021 3032", "poses_and_their_eV_above_it_on_the_structures_mesh": [["C to 2 Ru; C to 1 Ru (×3); C to 3 Ru", 0.0], ["C to 2 Ru; C to 1 Ru (×3); C to 3 Ru", 0.04], ["C to 2 Ru; C to 1 Ru (×3); C to 3 Ru", 0.05], ["C to 3 Ru (×2); H to 1 Ru (×2); C to 1 Ru (×2)", 0.19], ["C to 3 Ru (×2); C to 1 Ru (×3); H to 1 Ru", 0.23]], "structure_Å": "C1 0.00 0.00 1.34; H2 -1.05 -0.25 1.56; C3 0.56 1.08 2.07; C4 -0.24 1.89 3.05; H5 -1.32 1.83 2.83; H6 -0.08 1.50 4.07; H7 0.06 2.95 3.04; C8 1.93 1.46 1.79; H9 2.26 2.40 2.24; C10 3.01 0.52 1.47; C11 2.72 -0.76 0.93; H12 3.47 -1.57 1.19; C13 4.32 0.79 2.17; H14 4.62 1.85 2.05; H15 4.24 0.59 3.25; H16 5.13 0.14 1.77; Ru(s) 0.99 -1.08 -0.10; Ru(s) 0.66 1.61 -0.08; Ru(s) 2.96 0.48 -0.86; Ru(s) 3.24 -2.24 -0.88"}, "run_times": ["a search for a fragment's poses with the learned potential PET-MAD (96 atoms): 647 s on 16 vCPUs (AMD EPYC).", "relaxations with a learned potential, and not DFT (96 atoms): 44 s on one shared H100.", "rev-vdW-DF2 relaxation of a slab, 6 runs (80 to 96 atoms): 45 to 302 s each on 16 vCPUs (AMD EPYC, Intel Xeon).", "rev-vdW-DF2 single point on a slab, with a search for lower electronic states, 3 runs (80 to 96 atoms): 31 to 1,184 s each on 16 vCPUs (AMD EPYC, Intel Xeon).", "r²SCAN+rVV10 single point on a slab, with a search for lower electronic states, 2 runs (80 to 96 atoms): 170 to 267 s each on 16 vCPUs (AMD EPYC).", "optB88-vdW single point on a slab, with a search for lower electronic states, 2 runs (80 to 96 atoms): 45 to 153 s each on 16 vCPUs (AMD EPYC, Intel Xeon).", "RPBE single point on a slab, with a search for lower electronic states, 2 runs (80 to 96 atoms): 39 to 84 s each on 16 vCPUs (AMD EPYC, Intel Xeon).", "rev-vdW-DF2 force constants of an adsorbate by finite differences in the DFT code, 3 runs (96 atoms): 818 to 1,681 s each on 16 vCPUs (AMD EPYC, Intel Xeon)."]}